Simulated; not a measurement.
{"subject": "A step of wet etching: the Ge–Si bond of Ge(SiH₃)₂(OH)–SiH₃, attacked in water by HF, with 3 further water molecules", "context": "The cluster is a free molecule that stands for one site of SiGe, with no lattice to hold it. The etchant is met in dilute HF. Clusters and etchants are crossed systematically, so this needn't be a workable etch, and one step's rate isn't a film's etch rate.", "cluster_smiles": "[OH][Ge:1]([SiH3])([SiH3])[SiH3:2]", "etchant_smiles": "[FH:3]", "numbered_atoms": "1 is the centre, 2 leaves it, and 3 or an atom like it attacks. Protons on N, O, S and halogens are free to move, so the names are of the starting forms.", "total_charge": 0, "method": {"search": "A learned potential (OrbMol-v2), with a correction for the solvent that we fitted to DFT, searched at random for the complexes, intermediates and saddles, with protons passing directly or by way of the other molecules. It kept only paths on which the named etchant breaks the named bond, though a water may bind the centre too, and which leave the cluster's other bonds whole. So an attack by another of the molecules, on another bond or on a capping group may be faster. Most of that search ran on a quicker network that we taught to copy the potential, which then refined the lowest. All structures are closed shells, so no path by way of radicals, or of the solid's own electrons and holes, was searched.", "structures_and_vibrations": "B3LYP-D4 in PySCF, in a C-PCM continuum of water with SMD's radii (but at least 2 Å for metals), then converged the lowest candidates, followed each saddle downhill to both its ends by relaxations in short steps, and gave the vibrations, by differences of its forces. Its basis is def2-SVP on H to F, and def2-TZVP on heavier atoms without the main groups' f functions, with diffuse functions on N, chalcogens and halogens. Every structure, vibration and energy here is from DFT or beyond. ", "energies": "Final energies are single points by PySCF, in the def2-TZVPD basis with density fitting, in SMD's continuum of water at 25 °C, with SMD18's radii for Br and I and at least 2 Å for each metal. Elements past Kr have def2's scalar-relativistic core potentials, and there is no other relativity, no spin–orbit coupling and no counterpoise correction. The second continuum is C-PCM, with 1.2 times the van der Waals radii (1.32 Å for H, and at least 2.4 Å for metals) and no surface tensions. The values in a vacuum are on the same structures. There most ions with two or more negative charges don't bind their last electrons, which only the basis holds in. CCSD(T) is a composite estimate of its basis limit in a vacuum, with ωB97M-V's solvation energy added: Hartree–Fock in quadruple zeta, MP2's correlation extrapolated from triple and quadruple zeta (both by PySCF), and Psi4's DLPNO-CCSD(T) less its local MP2 in triple zeta, with its normal cut-offs, but for a tight one on pairs and looser ones on triples. The bases are jun-cc-pV(n+d)Z for H, B to F and Al to Cl, cc-pwCVnZ for the d block, and aug-cc-pwCVnZ less its highest diffuse shell for the heavier p block, with core potentials from Cu on. The d block's outer cores and the heavier p block's d shells are correlated, and other cores are frozen. On 14 small reactions of ours, the local approximation was 0.014 eV (0.6% of their mean size) from canonical CCSD(T) on average, and at most 0.04 eV (3%), and bound every complex a little too weakly.", "charges_and_bond_orders": "Charges, Wiberg's bond orders (both in intrinsic atomic orbitals) and frontier levels are ωB97M-V's in SMD. Atoms are numbered by their lines in that point's own structure, and angles are in degrees.", "free_energies": "A free energy adds to each method's energy the zero-point and thermal terms of a rigid rotor and harmonic oscillator, with Grimme's free-rotor entropy for soft modes, at 1 mol/L. Each state is the lowest arrangement that was found for it, with no symmetry number or entropy of conformers, so values are for one bond. Changes of conformer and of hydrogen bonds, the moves of protons away from an intermediate's centre or within the reactants' and products' complexes, and a metal's uptake of water are all taken to be fast.", "barriers_and_rates": "The barrier is the largest rise in free energy along the path, from the separate reactants, their complex, or any intermediate that is reached before that rise's top. B3LYP-D4, with estimated thermal terms, judges which minima off the path are so reached. But where such a minimum seemed deep enough to raise the barrier, and its way in lay within about 30 kJ/mol of that top, ωB97M-V at 25 °C settles it for all methods. Every method's barrier is along the path that is lowest by ωB97M-V, which needn't be its own lowest. Rates are Eyring's, with no tunnelling or recrossing. The continuum is that of pure water at 25 °C at every temperature, which is a rough stand-in for a hot or concentrated bath, and its own entropy is counted in the energy. Bringing molecules together costs a gas's entropy here, so a barrier from the separate reactants probably grows too fast with temperature, by roughly 15 kJ/mol in 100 K, and these rates give no reliable activation energy."}, "known_errors": "These calculations missed their check against measurements, in every method. On 31 measured rates of molecules in water, ωB97M-V's barriers are 13 kJ/mol (17%) off on average, which is over a hundredfold in rate. It orders 49 of 53 clearly different pairs of molecules' rates rightly, but its differences are about as far off as the measured ones are large. Against 19 etch rates of Si, Ge and their compounds, each taken as one site's barrier, it's 27 kJ/mol (30%) off, and orders only 16 of 21 clear pairs rightly, so it doesn't predict selectivities. Its 22 activation energies are 30 kJ/mol (51%) too low on average. No molecule tested an oxidation, fluoride's attack on Si, or any bond of Si or Ge but Si–O, and nothing tested HfO₂, ZrO₂, a low-k film or any III–V compound but AlN. For bonds of Ge, ωB97M-V rightly makes SiGe slower than Si in TMAH, but with a barrier 40 kJ/mol (46%) too high. That of Ge in H₂O₂ is 57 (83%) too high, which wrongly makes it slower than Si there, though it really etches far faster. In our own tests, three new searches in place of the one, with an earlier and less thorough way of following them up, moved 102 barriers by 4 kJ/mol (6%) on average, 13 of them by over 10, and by at most 26. Converging and vibrating the structures again in a triple-zeta basis on every atom moved 21 smaller cases' barriers by 1.2 kJ/mol (1.4%) on average, and by at most 4. The forces leave out the grid's response. Adding it, on a finer grid, moved 34 structures' free energies by 0.3 kJ/mol on average (0.4% of a typical barrier), and by at most 3.", "separate_reactants": {"about": "The zero of every level is the cluster alone at 1 mol/L, and the etchant together with its waters at 1 mol/L, each in the continuum.", "cluster": {"centre": "Ge2", "centre's_charge": 0.33, "centre's_neighbours": [{"atoms": "Ge2–Si5", "group": "SiH₃, which leaves", "length_ang": 2.404, "bond_order": 0.96, "charge": 0.42}, {"atoms": "Ge2–O1", "group": "OH", "length_ang": 1.852, "bond_order": 0.73, "charge": -0.89, "hydrogen_bonds_accepted": 0, "angle_from_the_leaving_atom": 107}, {"atoms": "Ge2–Si3", "group": "SiH₃", "length_ang": 2.396, "bond_order": 0.97, "charge": 0.44, "angle_from_the_leaving_atom": 113}, {"atoms": "Ge2–Si4", "group": "SiH₃", "length_ang": 2.404, "bond_order": 0.96, "charge": 0.42, "angle_from_the_leaving_atom": 113}], "highest_filled_eV": -9.252, "lowest_empty_eV": 0.746}, "etchant_with_its_waters": {"molecules": "HF + 3 H₂O", "highest_filled_eV": -11.694}}, "mechanism": "direct: no adduct of the new group was found to lie on the path", "lowest_path_found": [{"point": "the reactants' complex", "molecules": "GeSi₃H₁₀O + HF + 3 H₂O", "free_energy_at_25_C_kJ_per_mol": {"ωB97M-V": 18.2, "PBE0-D3(BJ)": 13.6, "r²SCAN-D4": 14.9, "LC-ωPBE-D3(BJ)": 16.3, "ωB97M-V in C-PCM": 18.3}, "energy_without_thermal_terms_by_ωB97M-V_kJ_per_mol": -34.5, "centre": "Ge2", "centre's_charge": 0.29, "centre's_neighbours": [{"atoms": "Ge2–Si5", "group": "SiH₃, which leaves", "length_ang": 2.404, "bond_order": 0.96, "charge": 0.43}, {"atoms": "Ge2–O1", "group": "OH", "length_ang": 1.876, "bond_order": 0.68, "charge": -0.78, "hydrogen_bonds_accepted": 1, "angle_from_the_leaving_atom": 106}, {"atoms": "Ge2–Si3", "group": "SiH₃", "length_ang": 2.403, "bond_order": 0.97, "charge": 0.45, "angle_from_the_leaving_atom": 113}, {"atoms": "Ge2–Si4", "group": "SiH₃", "length_ang": 2.398, "bond_order": 0.97, "charge": 0.46, "angle_from_the_leaving_atom": 114}]}, {"point": "saddle 1", "what": "Between the two ends of its descents, Ge2–F6 forms, Ge2–Si5 breaks, H10 moves from O1 to O9 and H25 moves from O9 to Si5.", "unstable_mode_per_cm": "473i", "that_mode_mostly_changes": ["O1–H10", "O9–H10"], "free_energy_at_25_C_kJ_per_mol": {"ωB97M-V": 157.8, "PBE0-D3(BJ)": 156.0, "r²SCAN-D4": 150.0, "LC-ωPBE-D3(BJ)": 169.2, "ωB97M-V in C-PCM": 166.7}, "energy_without_thermal_terms_by_ωB97M-V_kJ_per_mol": 109.8, "centre": "Ge2", "centre's_charge": 0.82, "centre's_neighbours": [{"atoms": "Ge2–Si5", "group": "SiH₃, which leaves", "length_ang": 3.475, "bond_order": 0.12, "charge": -0.2}, {"atoms": "Ge2–O1", "group": "OH", "length_ang": 1.856, "bond_order": 0.69, "charge": -0.77, "hydrogen_bonds_accepted": 1, "angle_from_the_leaving_atom": 93}, {"atoms": "Ge2–Si3", "group": "SiH₃", "length_ang": 2.402, "bond_order": 0.95, "charge": 0.46, "angle_from_the_leaving_atom": 74}, {"atoms": "Ge2–Si4", "group": "SiH₃", "length_ang": 2.41, "bond_order": 0.93, "charge": 0.45, "angle_from_the_leaving_atom": 77}, {"atoms": "Ge2–F6", "group": "F", "length_ang": 1.855, "bond_order": 0.53, "charge": -0.59, "hydrogen_bonds_accepted": 1, "angle_from_the_leaving_atom": 172}], "other_changing_bonds": [{"atoms": "O1–H10", "length_ang": 1.276, "bond_order": 0.35}, {"atoms": "Si5–H25", "length_ang": 2.181, "bond_order": 0.24}, {"atoms": "O9–H10", "length_ang": 1.148, "bond_order": 0.48}, {"atoms": "O9–H25", "length_ang": 1.049, "bond_order": 0.63}]}, {"point": "the products' complex", "molecules": "GeSi₂H₇OF + SiH₄ + 3 H₂O", "free_energy_at_25_C_kJ_per_mol": {"ωB97M-V": -8.8, "PBE0-D3(BJ)": 10.0, "r²SCAN-D4": 0.5, "LC-ωPBE-D3(BJ)": 0.2, "ωB97M-V in C-PCM": -1.9}, "energy_without_thermal_terms_by_ωB97M-V_kJ_per_mol": -57.0, "centre": "Ge2", "centre's_charge": 0.9, "centre's_neighbours": [{"atoms": "Ge2–Si5", "group": "SiH₄, which leaves", "length_ang": 4.438, "bond_order": 0, "charge": 0.57}, {"atoms": "Ge2–O1", "group": "OH", "length_ang": 1.809, "bond_order": 0.79, "charge": -0.85, "hydrogen_bonds_accepted": 1}, {"atoms": "Ge2–Si3", "group": "SiH₃", "length_ang": 2.406, "bond_order": 0.94, "charge": 0.43}, {"atoms": "Ge2–Si4", "group": "SiH₃", "length_ang": 2.411, "bond_order": 0.94, "charge": 0.41}, {"atoms": "Ge2–F6", "group": "F", "length_ang": 1.821, "bond_order": 0.57, "charge": -0.61, "hydrogen_bonds_accepted": 0}]}], "barrier": {"at_25_C_kJ_per_mol": {"ωB97M-V": 157.8, "PBE0-D3(BJ)": 156.0, "r²SCAN-D4": 150.0, "LC-ωPBE-D3(BJ)": 169.2, "ωB97M-V in C-PCM": 166.7}, "range_over_the_methods_kJ_per_mol": 19.2, "that_range_as_percent_of_ωB97M-V's_barrier": 12, "by_ωB97M-V_it_runs": "from the separate reactants to saddle 1", "its_parts_by_ωB97M-V_kJ_per_mol": {"energy_in_a_vacuum": 121.3, "the_continuum": -11.5, "zero_point_energy": -4.8, "thermal_enthalpy": -0.4, "minus_T_times_entropy": 53.2}, "the_same_rise_by_the_structures'_B3LYP-D4_kJ_per_mol": 163.6}, "rates": [{"celsius": 25, "barrier_by_ωB97M-V_kJ_per_mol": 157.8, "log10_of_the_rate_per_second_with_1_mol_per_L_of_etchant": {"ωB97M-V": -14.8, "PBE0-D3(BJ)": -14.5, "r²SCAN-D4": -13.5, "LC-ωPBE-D3(BJ)": -16.8, "ωB97M-V in C-PCM": -16.4}, "log10_of_the_dilute_rate_constant_from_the_separate_reactants_by_ωB97M-V_L_per_mol_s": -14.8}, {"celsius": 80, "barrier_by_ωB97M-V_kJ_per_mol": 167.7, "log10_of_the_rate_per_second_with_1_mol_per_L_of_etchant": {"ωB97M-V": -11.9, "PBE0-D3(BJ)": -11.7, "r²SCAN-D4": -10.8, "LC-ωPBE-D3(BJ)": -13.6, "ωB97M-V in C-PCM": -13.3}}], "net_reaction": {"about": "That bond's reaction with the neutral reagent, between separate molecules in the continuum with no explicit water, each at 1 mol/L but for water, which is pure. Against eight measured equilibria, ωB97M-V's net reactions are 28 kJ/mol (109%) too favourable for the four in which HF replaces a borate's OH, and 6 (47%) off on average for the rest. Against the NBS tables (Wagman et al., J. Phys. Chem. Ref. Data 11, Suppl. 2, 1982), ωB97M-V in SMD hydrates a lone HF 14 kJ/mol (43%) too weakly, and a water 4 kJ/mol (16%) too strongly, which by itself makes the side with HF too high.", "smiles": "F + [OH][Ge]([SiH3])([SiH3])[SiH3] >> [OH][Ge]([F])([SiH3])[SiH3] + [SiH4]", "free_energy_at_25_C_kJ_per_mol": {"ωB97M-V": -57.8, "PBE0-D3(BJ)": -38.2, "r²SCAN-D4": -54.2, "LC-ωPBE-D3(BJ)": -46.3, "CCSD(T)": -46.0, "ωB97M-V in C-PCM": -57.6}, "energy_without_thermal_terms_by_ωB97M-V_kJ_per_mol": -49.3}, "other_saddles_or_held_points": {"about": "These are the structures' own B3LYP-D4 energies, with no thermal terms, above the reactants' complex. None is on the paths above.", "list": [{"between": ["an adduct", "a side reaction's product"], "is_a_saddle": true, "energy_kJ_per_mol": 37.3, "changing_bonds_ang": ["O–Ge 2.68", "F–H 1.34", "O–H 1.20", "O–H 1.22", "O–H 1.07"]}, {"between": ["the reactants' complex", "an adduct"], "is_a_saddle": true, "energy_kJ_per_mol": 37.4, "changing_bonds_ang": ["O–H 1.21", "Ge–O 2.67", "F–H 1.34", "O–H 1.21", "O–H 1.07"]}, {"between": ["the reactants' complex", "a side reaction's product"], "is_a_saddle": true, "energy_kJ_per_mol": 53.9, "changing_bonds_ang": ["O–Ge 2.03", "Ge–F 2.52"]}, {"between": ["an adduct", "a side reaction's product"], "is_a_saddle": true, "energy_kJ_per_mol": 55.7, "changing_bonds_ang": ["O–Ge 2.00", "Ge–F 2.93", "Ge–O 3.01", "F–H 1.48"]}, {"between": ["the products' complex", "an intermediate with the bond broken and a new group on the centre"], "is_a_saddle": true, "energy_kJ_per_mol": 153.8, "changing_bonds_ang": ["O–H 1.37", "O–H 1.18", "Si–H 1.90", "O–H 1.09"]}, {"between": ["the products' complex", "an adduct"], "is_a_saddle": true, "energy_kJ_per_mol": 155.0, "changing_bonds_ang": ["O–H 1.24", "Ge–Si 3.36", "Si–H 2.32", "O–H 1.18"]}, {"between": ["the reactants' complex", "an intermediate with the bond broken and a new group on the centre"], "is_a_saddle": true, "energy_kJ_per_mol": 174.5, "changing_bonds_ang": ["Ge–Si 3.16", "Ge–F 1.86", "O–H 1.03", "O–H 1.54"]}, {"between": ["the products' complex", "an intermediate with the bond broken and a new group on the centre"], "is_a_saddle": true, "energy_kJ_per_mol": 176.0, "changing_bonds_ang": ["O–H 1.19", "Si–H 2.12", "O–H 1.22", "O–H 1.06"]}]}, "starts_in_the_search": 8783, "series": ["Ge–SiH₃, with OH or SiH₃ on the centre, in which what changes is the number of SiH₃ groups on the centre", "Ge(OH)–SiH₃, with SiH₃ or GeH₃ on the centre, in which what changes is the number of GeH₃ groups on the centre", "M(OH) with three M′H₃ groups, one of which leaves, in which what changes is the elements M and M′", "Ge(SiH₃)₂(OH)–SiH₃ with each etchant"], "structures_ang": {"the separate cluster": ["O 1.787 0.954 -0.810", "Ge 0.280 0.121 -0.129", "Si 0.754 -2.191 -0.544", "Si 0.159 0.656 2.212", "Si -1.613 0.937 -1.366", "H 1.730 1.917 -0.717", "H 2.006 -2.586 0.151", "H -0.370 -3.017 -0.034", "H 0.911 -2.425 -2.002", "H 1.381 0.179 2.909", "H 0.044 2.127 2.390", "H -1.032 0.000 2.812", "H -1.741 2.407 -1.185", "H -2.851 0.278 -0.875", "H -1.443 0.642 -2.812"], "the reactants' complex": ["O 0.824 -1.008 -0.514", "Ge 1.084 0.850 -0.546", "Si 0.910 1.443 -2.868", "Si 3.287 1.090 0.372", "Si -0.661 1.807 0.802", "F 0.988 -2.155 1.556", "O -3.135 -1.489 0.648", "O -1.552 -1.582 -1.557", "O -1.384 -1.585 2.752", "H -0.058 -1.253 -0.923", "H -0.440 1.080 -3.370", "H 1.112 2.908 -3.008", "H 1.940 0.721 -3.657", "H 4.263 0.347 -0.465", "H 3.317 0.559 1.758", "H 3.636 2.532 0.384", "H -0.550 1.326 2.203", "H -0.522 3.286 0.778", "H -1.986 1.428 0.252", "H 0.923 -1.636 0.631", "H -3.704 -2.268 0.739", "H -2.523 -1.523 1.427", "H -1.811 -0.847 -2.134", "H -2.174 -1.541 -0.783", "H -0.500 -1.784 2.369", "H -1.288 -0.707 3.154"], "saddle 1": ["O 1.280 -0.612 -0.311", "Ge 0.207 0.585 0.617", "Si 0.229 -0.091 2.921", "Si -1.524 1.490 -0.795", "Si -2.372 -1.715 0.981", "F 1.437 1.973 0.581", "O 2.248 2.697 -1.959", "O 1.499 0.210 -2.803", "O 0.485 -2.867 0.027", "H 0.955 -1.838 -0.169", "H -1.155 -0.101 3.442", "H 0.853 -1.431 3.004", "H 1.045 0.895 3.678", "H -2.501 2.199 0.063", "H -0.872 2.449 -1.719", "H -2.173 0.401 -1.558", "H -2.945 -0.324 1.163", "H -2.924 -2.369 2.231", "H -3.347 -2.243 -0.053", "H 2.220 -0.203 -3.303", "H 1.977 2.559 -1.027", "H 1.672 3.405 -2.284", "H 1.384 -0.371 -1.285", "H 1.801 1.136 -2.619", "H -0.437 -2.543 0.411", "H 0.957 -3.292 0.766"], "the products' complex": ["O -0.406 2.042 -0.717", "Ge -1.546 0.973 0.193", "Si -2.647 -0.357 -1.483", "Si -0.570 0.193 2.255", "Si 0.150 -3.118 -0.105", "F -2.821 2.151 0.743", "O 1.688 2.868 0.794", "O 2.969 0.528 0.129", "O 1.421 0.521 -2.159", "H 0.708 1.060 -1.741", "H -3.313 0.565 -2.434", "H -3.643 -1.237 -0.827", "H -1.623 -1.169 -2.183", "H -1.547 -0.690 2.935", "H 0.669 -0.557 1.940", "H -0.260 1.372 3.100", "H -0.261 -4.150 -1.088", "H -1.062 -2.458 0.444", "H 0.906 -3.750 1.003", "H 2.657 -0.192 0.699", "H 2.214 2.038 0.676", "H 0.298 2.428 -0.129", "H 1.551 2.957 1.749", "H 2.456 0.425 -0.710", "H 0.995 -2.099 -0.772", "H 1.016 -0.347 -2.309"]}, "run_times": ["search by a learned potential (OrbMol-v2) plus a model of solvation (26 atoms): 680 s on 32 vCPUs (AMD EPYC).", "convergence of saddles, with the descents to their ends, by B3LYP-D4 in C-PCM water, in PySCF, 17 runs (26 atoms): 75 to 1,281 s each on 8 vCPUs (AMD EPYC, Intel Xeon).", "relaxation of the lowest candidates by B3LYP-D4 in C-PCM water, in PySCF, 2 runs (26 atoms): 440 to 456 s each on 8 vCPUs (AMD EPYC).", "vibrations by B3LYP-D4 in C-PCM water, in PySCF, 4 runs (15 to 26 atoms): 193 to 937 s each on 16 vCPUs (AMD EPYC, Intel Xeon).", "search by a learned potential (OrbMol-v2) plus a model of solvation, 3 runs (11 to 15 atoms): 20 to 238 s each on 16 vCPUs (AMD EPYC).", "relaxation of the lowest candidates by B3LYP-D4 in C-PCM water, in PySCF, 5 runs (2 to 15 atoms): 12 to 122 s each on 4 vCPUs (AMD EPYC).", "vibrations by B3LYP-D4 in C-PCM water, in PySCF, 4 runs (2 to 12 atoms): 7 to 341 s each on 4 vCPUs (AMD EPYC).", "search by a learned potential (OrbMol-v2) plus a model of solvation, 2 runs (2 to 5 atoms): 11 to 16 s each on 4 vCPUs (AMD EPYC).", "def2-TZVPD single points in PySCF, in four functionals in SMD water, and in ωB97M-V also in C-PCM and a vacuum, 8 runs (2 to 26 atoms): 11 to 855 s each on 4 vCPUs (AMD EPYC)."]}